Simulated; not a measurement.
{"formula": "Sn2SiSe4", "space_group": "P2_1/c", "property": "relaxed structure and formation energy", "method": {"name": "r²SCAN+rVV10", "program": "dft"}, "notes": ["A learned potential took the relaxation's first steps, and DFT finished it. No distortion of lower symmetry was looked for, except any that an order of spins or orbitals brings, so the crystal may be unstable against one.", "The values with spin–orbit coupling rest on a further run, with no atom moved. All the others leave it out.", "The hull is built from a list of measured and predicted phases of these elements, in the same method. Most of those were relaxed by a learned potential and then loosely by DFT, which in a few left the potential's cell as it was.", "A label such as Sn1 counts that element's sites, in the structure's order.", "The formation energy is relative to grey Sn, diamond Si and trigonal Se.", "Our list of phases has no other structure of this formula, so none was compared.", "The gap in r²SCAN+rVV10 is typically 20 to 30% too narrow, by our tests."], "structure": {"cell": {"a": 8.641, "b": 7.199, "c": 13.402, "beta": 108.8}, "sites": [["Sn", "4e", 0.0608, 0.1316, 0.3652], ["Sn", "4e", 0.4446, 0.6411, 0.1268], ["Si", "4e", 0.2946, 0.7466, 0.85], ["Se", "4e", 0.1369, 0.7221, 0.9581], ["Se", "4e", 0.2241, -0.0068, 0.2339], ["Se", "4e", 0.2408, 0.4844, 0.2572], ["Se", "4e", 0.4332, 0.2282, 0.5573]], "relaxed_in": "r²SCAN+rVV10", "before_relaxation": {"source": "a guess, made by putting other elements into another crystal's structure, and relaxing or resizing it with learned potentials", "space_group": "P2_1/c", "cell": {"a": 8.599, "b": 7.506, "c": 13.807, "beta": 108.46}, "sites": [["Sn", "4e", 0.0583, 0.1352, 0.3645], ["Sn", "4e", 0.4411, 0.6424, 0.1211], ["Si", "4e", 0.2917, 0.7282, 0.8464], ["Se", "4e", 0.1323, 0.7047, 0.9515], ["Se", "4e", 0.2217, 0.0047, 0.2364], ["Se", "4e", 0.2446, 0.5099, 0.2591], ["Se", "4e", 0.4353, 0.2103, 0.5628]]}}, "values": {"formation_energy_eV_per_atom": -0.486, "energy_above_hull_meV_per_atom": 4, "cohesive_energy_eV_per_atom": 3.71, "band_gap_eV": 1.49, "gap_is_direct": false, "least_direct_gap_eV": 1.54, "density_g_per_cm3": 4.89, "volume_Å3_per_atom": 28.19, "magnetic_order": "none", "formation_energy_with_spin_orbit_eV_per_atom": -0.478, "band_gap_with_spin_orbit_eV": 1.46, "least_direct_gap_with_spin_orbit_eV": 1.51, "dimensions_of_bonding": 3, "is_polar": false, "nearest_neighbours_Å": {"Si–Se": 2.27, "Sn–Se": 2.77}, "neighbours": {"Sn1": "7 Se (3 at 2.77 to 2.82 and 4 at 3.40 to 3.53 Å) and 1 Si at 3.43 Å", "Sn2": "5 Se at 2.81 to 3.07 Å [2 more Se at 3.63 to 3.73 Å]", "Si": "4 Se (2 at 2.27, 1 at 2.28 and 1 at 2.29 Å) [SiSe₄ tetrahedron]", "Se1 and Se4": "1 Si at 2.28 to 2.29 Å and 3 Sn (2 at 2.81 to 3.05 and 1 at 3.40 to 3.48 Å)", "Se2 and Se3": "1 Si at 2.27 Å and 2 Sn at 2.77 to 3.07 Å"}, "lowest_mixture_of_other_formulas": [{"formula": "SnSe", "space_group": "Pnma", "share_of_atoms": 0.571, "formation_energy_eV_per_atom": -0.478, "structure_is_from": "the Materials Project"}, {"formula": "SiSe2", "space_group": "P2_1/c", "share_of_atoms": 0.429, "formation_energy_eV_per_atom": -0.504, "structure_is_by_analogy": true}], "energy_above_that_mixture_meV_per_atom": 4}, "notes_on_the_results": {"notes": ["Through its 7 Se, Sn1 shares edges with 6 Sn and 2 Si, and corners with 2 Sn and 3 Si. Through its 5 Se, Sn2 shares edges with 4 Sn and 2 Si, and corners with 2 Sn (Sn–Se–Sn 152 to 155°) and 1 Si. Through its 4 Se, Si shares edges with 4 Sn, and corners with 4 Sn.", "The SiSe₂ in the mixture lies 15 meV per atom below a measured form, which is in space group Ibam (COD 2107125).", "No moments survive from a start with parallel spins.", "The band gap is indirect, from Γ to a point near k = (0.25, 0, −0.44). At their nearest, the two edges' k-points lie 0.24 Å⁻¹ apart. The least direct gap lies at Γ. Here k is in the reciprocal axes of the conventional cell."], "on_the_method": {"known_error": "On compounds with a large volume per atom in our tests, it missed measured formation enthalpies by 0.06 eV per atom and volumes by 1.7% on average. Its competing phases and elements may have used any of our builds. Put on one zero, their energies agreed within 0.13 meV per atom in nine of ten, but about one magnetic run in fifty ended in another state."}}, "run_times": {"relaxation_and_ground_state": ["The learned potential PET-MAD, first guess at the structure, which DFT may not use (28 atoms): 19 s on 4 vCPUs (AMD EPYC).", "r²SCAN+rVV10 single point (28 atoms, 12 k-points, spin-polarised): 15 s on 16 vCPUs (AMD EPYC).", "r²SCAN+rVV10 single point (28 atoms, 12 k-points): 19 s on 4 vCPUs (AMD EPYC).", "r²SCAN+rVV10 relaxation, 2 runs (28 atoms): 21 s (48 k-points, 2 steps) and 30 s (12 k-points, 10 steps) on 16 vCPUs (AMD EPYC).", "r²SCAN+rVV10 single point with band energies, 2 runs (28 atoms, 12 k-points): 22 s (bands at 31 k-points) and 32 s (bands at 60 k-points) on 16 vCPUs (AMD EPYC).", "r²SCAN+rVV10+SOC single point with band energies (28 atoms, 12 k-points, bands at 12 k-points): 41 s on 16 vCPUs (AMD EPYC).", "Together these used 45 vCPU-minutes."]}}